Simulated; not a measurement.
{"formula": "LiNiPO4", "space_group": "Pnma", "property": "the optical frequencies, with the atoms that move in each", "method": {"name": "lattice dynamics at Γ, starting from the crystal as relaxed in vdW-DF2", "program": "VASP 6.6.1", "run_in": "vdW-DF2", "as_run": ["VASP calculated the vibrations at Γ from displacements in vdW-DF2, for the relaxed crystal, in its magnetic order."], "in_general": "The harmonic frequencies at the zone centre of the primitive cell are calculated in the ground state's own method and magnetic order, for a metal or an insulator. They leave out the longitudinal shift, anharmonicity and the rest of the zone, so they can't show that a crystal is stable. Against 15 or more crystals' measurements, r²SCAN's and HSE06's highest frequency was typically 2 or 3% off, more if soft. Our DFT code gives the force constants, or VASP the forces on displaced atoms, from which our own scripts take them. The scripts impose the crystal's symmetry and the acoustic sum rule, and find the modes."}, "notes": ["VASP calculated the vibrations at Γ from displacements in vdW-DF2, for the relaxed crystal, in its magnetic order."], "values": {"lowest_optical_vibration_at_Γ_in_cm⁻¹": 101, "highest_vibration_at_Γ_without_the_longitudinal_shift_in_cm⁻¹": 1027}, "structure": {"cell": {"a": 10.272, "b": 5.999, "c": 4.774}, "sites": [["Li", "4a", 0, 0, 0], ["Ni", "4c", 0.2238, 0.25, 0.483], ["P", "4c", 0.4066, 0.25, 0.9174], ["O", "4c", 0.0482, 0.25, 0.7057], ["O", "4c", 0.4029, 0.25, 0.2406], ["O", "8d", 0.1644, 0.5433, 0.275]], "relaxed_in": "vdW-DF2", "starting_structure": "a measured one from the Crystallography Open Database"}, "notes_on_the_results": {"notes": ["Optical vibrations at Γ in cm⁻¹, each with the element that has the largest share of its kinetic energy: 101 (54% Ni), 112 (59% Ni), 112 (40% O), 143 (51% O), 154 (72% Ni), 159 (67% Ni), 161 (75% O), 168 (95% Li), 170 (47% O), 170 (84% Li), 176 (81% O), 176 (81% Ni), 178 (36% Ni), 178 (85% Ni), 179 (66% Ni), 182 (63% Li), 199 (41% O), 204 (58% Li), 206 (45% O), 216 (46% O), 218 (85% O), 228 (56% O), 228 (56% Li), 231 (70% O), 234 (41% Li), 239 (64% O), 242 (54% O), 252 (55% O), 258 (45% O), 269 (44% O), 272 (55% Li), 277 (89% O), 279 (51% Ni), 281 (50% Li), 289 (77% O), 290 (93% O), 292 (94% O), 319 (83% O), 324 (91% O), 334 (57% O), 334 (48% Li), 385 (99% O), 401 (98% O), 407 (56% Li), 407 (50% Li), 423 (65% O), 424 (97% O), 429 (69% O), 433 (98% O), 456 (86% O), 458 (77% Li), 472 (65% Li), 475 (97% O), 503 (65% O), 506 (64% O), 526 (64% O), 530 (77% O), 531 (79% O), 544 (82% O), 544 (83% O), 545 (79% O), 589 (77% O), 591 (65% O), 599 (78% O), 601 (67% O), 837 (59% O), 838 (97% O), 839 (98% O), 843 (96% O), 843 (97% O), 844 (57% O), 850 (57% O), 858 (55% O), 899 (59% O), 905 (59% O), 913 (61% O), 974 (56% O), 976 (58% O), 991 (57% O), 998 (54% O), 1027 (55% O). In a polar crystal these are the transverse frequencies.", "Each element's frequency in cm⁻¹, if one of its atoms moved in every primitive cell, all in step, with the other atoms held, as a root mean square over sites and directions: Li 329, Ni 205, P 667 and O 540. The root mean square of all the frequencies at Γ, with the three acoustic ones as zero, is 502 cm⁻¹."]}, "run_times": {"this_calculation": ["VASP, vdW-DF2 forces in one displaced cell for Γ phonons, 28 runs (28 atoms, 48 k-points, spin-polarised): 6.1 to 12 min each on 16 vCPUs, summing to 4.7 h."]}}